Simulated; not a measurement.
{"formula": "CaAg2Sn", "space_group": "Pmmn", "property": "orbital make-up of the electronic states", "method": {"name": "r²SCAN, with Löwdin's projections of the states", "program": "our DFT code", "known_error": "In our tests on 61 crystals, our DFT code and VASP agreed within 0.05 eV on a centre and 1 point on a share nine times in ten, but another choice of orbitals often changes a share by 10 to 60% of itself, and typically moves a centre by 0.1 eV, or by 0.3 for an early metal's d and 0.7 for a metal's p."}, "notes": ["Our DFT code projects the states on free atoms' orbitals, made orthogonal by Löwdin's method, and our own script averages over energy, so counts and shares are approximate.", "A shell's centre is the mean energy of the middle 80% of its filled states, over all its element's atoms, and its marks are the means around their 10% and 90% points. Its count includes its share of the bonds, so a formally empty shell has one too.", "Energies are from the Fermi level, and states are counted down to −12 eV, or −17 for Sn 5s and Sn 5p. A shell may have gaps between its marks, so its centre is a mean and needn't be a level. Weight in a distant band can pull a mark far out, and the centre too.", "Densities of states are of both spins, and are converged to about 5%, except beside narrow peaks and in dips. Those at the Fermi level are averaged over about 0.1 eV, so beside a steep edge they take in its tail.", "The rest of the states lies in shells that aren't named, such as most elements' outer s, or in no orbital, as between the atoms. Most metals' empty p shells aren't projected on, so their neighbours' counts and shares take in part of that weight.", "The empty d shell of Ca is projected on for the shares, and not for the counts.", "The d shell of Ca is wide enough to take in part of the neighbours' states, so its weight at the Fermi level can be too high.", "These states are calculated without spin–orbit coupling, which would split Sn 5p."], "structure": {"origin_choice": 2, "cell": {"a": 4.855, "b": 6.541, "c": 5.717}, "sites": [["Ca", "2a", 0.25, 0.25, 0.1433], ["Ag", "4e", 0.25, 0.0231, 0.6323], ["Sn", "2b", 0.25, 0.75, 0.2329]], "relaxed_in": "r²SCAN", "starting_structure": "a calculated one from the Open Quantum Materials Database"}, "values": {"filled_shells": {"Ag 4d": {"electrons_per_atom": 9.9, "centre_eV": -5.22, "lower_mark_eV": -6.0, "upper_mark_eV": -4.3}, "Sn 5s": {"electrons_per_atom": 1.6, "centre_eV": -7.55, "lower_mark_eV": -8.9, "upper_mark_eV": -2.9}, "Sn 5p": {"electrons_per_atom": 3.8, "centre_eV": -2.44, "lower_mark_eV": -5.7, "upper_mark_eV": -0.6}}, "states_at_the_fermi_level_per_eV_per_atom": 0.22, "mean_states_per_eV_per_atom_in_ranges_from_the_fermi_level": {"−1.5 to 0 eV": 0.36, "−0.3 to 0 eV": 0.23, "0 to 0.3 eV": 0.23, "0 to 1.5 eV": 0.37}, "shares_at_the_fermi_level_percent": {"Sn 5p": 32, "Ca 3d": 28, "Ag 4d": 7, "Sn 5s": 2, "the rest": 31}, "states_at_the_fermi_level_per_eV_per_atom_of_its_element": {"Ca 3d": 0.25, "Ag 4d": 0.03, "Sn 5s": 0.019, "Sn 5p": 0.28}}, "ground_state": {"method": "r²SCAN", "program": "our DFT code", "energy_above_hull_meV_per_atom": 74, "magnetic_order": "none"}, "notes_on_the_results": {"notes": ["Within 1.5 eV of the Fermi level the density of states, per eV and atom and averaged over about 0.1 eV, is highest (0.59) at the upper end of that range. Within 1.5 eV of the Fermi level it is lowest (0.21) at +0.05 eV."]}, "run_times": {"this_property": ["Our DFT code, r²SCAN single point with density of states, 2 runs (8 atoms, 288 k-points, 1,680-point k-mesh for the density of states): 17 to 51 s each on 16 vCPUs.", "Of these, the runs added for the analysis of the shells (methods run: r²SCAN) used 4.5 vCPU-minutes.", "Of these, the runs added for the analysis of the Fermi level (methods run: r²SCAN) used 14 vCPU-minutes.", "A calculation may also rest on runs that weren't added for it."]}}